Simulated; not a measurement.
{"formula": "YIrCu", "space_group": "Imma", "property": "Bader charges", "method": {"name": "r²SCAN, with Bader's analysis of the density", "program": "our DFT code", "known_error": "In our tests on over 100 crystals, our DFT code's and VASP's mean charges of an element differed by 0.01 e in the median, and by about 0.3 e at most, in perchlorates, where our DFT code's match a calculation with all the electrons."}, "notes": ["A Bader charge is not an oxidation state: in a salt it's usually smaller, and in an alloy it also counts how the atoms share the space.", "Our own script averages the atoms' charges, and gives any maximum of the density on a bond between two like atoms of a non-metal or metalloid to those atoms.", "Electrons between the atoms, as in an electride, count as an atom's unless the density has a maximum there.", "The values leave out spin–orbit coupling."], "values": {"mean_charges_e": {"Y": 1.62, "Ir": -1.39, "Cu": -0.23}, "mean_basin_volumes_Å3": {"Y": 14.4, "Ir": 22.6, "Cu": 13.9}}, "structure": {"cell": {"a": 4.948, "b": 5.53, "c": 7.448}, "sites": [["Y", "4e", 0, 0.25, 0.6236], ["Ir", "4a", 0, 0, 0], ["Cu", "4c", 0.25, 0.25, 0.25]], "relaxed_in": "r²SCAN", "starting_structure": "a calculated one from the Alexandria database"}, "ground_state": {"method": "r²SCAN", "program": "our DFT code", "energy_above_hull_meV_per_atom": 3, "magnetic_order": "none"}, "run_times": {"this_property": ["Our DFT code, r²SCAN single point with Bader charges (6 atoms, 10×10×10 k-mesh): 24 s on 4 vCPUs (AMD EPYC)."]}}